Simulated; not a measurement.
{"formula": "H6TeO6", "space_group": "P2_1/c", "property": "electric field gradients and quadrupole couplings", "method": {"name": "r²SCAN+rVV10", "program": "dft", "known_error": "In our tests on 74 crystals, 83 quadrupole couplings of various elements lay typically 10% from the measured ones, and within 25% four times in five, though small ones can be far off."}, "notes": ["The gradients are for atoms at rest. Vzz is the tensor's principal value of largest size. A coupling is the size of eQVzz/h, for the isotope's tabulated quadrupole moment Q (Stone, IAEA, INDC(NDS)-0833, 2021). A site's number counts its element's sites in the structure's order.", "Spin–orbit coupling is left out, which can move the gradients at and beside Te. In our tests it moved some heavy elements' by next to nothing, and Bi's in Bi₂Se₃ by over half.", "Our tests had no ²H. Where water or a CH₃, NH₃ or NH₄ group turns, a measured coupling is an average, and can be far smaller.", "The remaining notes are on the crystal's structure and ground state.", "In a crystal of molecules, the gap in r²SCAN+rVV10 was typically 35 to 45% narrower than by G₀W₀ in our tests."], "caution": "Some of these results are doubtful; see the notes after them.", "values": {"sites": {"H1": {"Vzz_1e21_V_per_m2": 3.0, "asymmetry": 0.14, "isotope": "2H", "quadrupole_coupling_size_MHz": 0.207, "highest_NQR_line_MHz": 0.163}, "H2": {"Vzz_1e21_V_per_m2": 2.92, "asymmetry": 0.14, "isotope": "2H", "quadrupole_coupling_size_MHz": 0.202, "highest_NQR_line_MHz": 0.158}, "H3": {"Vzz_1e21_V_per_m2": 2.85, "asymmetry": 0.14, "isotope": "2H", "quadrupole_coupling_size_MHz": 0.197, "highest_NQR_line_MHz": 0.155}, "H4": {"Vzz_1e21_V_per_m2": 3.06, "asymmetry": 0.13, "isotope": "2H", "quadrupole_coupling_size_MHz": 0.211, "highest_NQR_line_MHz": 0.165}, "H5": {"Vzz_1e21_V_per_m2": 2.96, "asymmetry": 0.14, "isotope": "2H", "quadrupole_coupling_size_MHz": 0.204, "highest_NQR_line_MHz": 0.16}, "H6": {"Vzz_1e21_V_per_m2": 3.01, "asymmetry": 0.13, "isotope": "2H", "quadrupole_coupling_size_MHz": 0.208, "highest_NQR_line_MHz": 0.162}, "Te1": {"Vzz_1e21_V_per_m2": 4.89, "asymmetry": 0.64}, "Te2": {"Vzz_1e21_V_per_m2": -3.97, "asymmetry": 0.12}, "O1": {"Vzz_1e21_V_per_m2": -13.2, "asymmetry": 0.82, "Vzz_axis": "at 90° to the line to its nearest atom, an H", "isotope": "17O", "quadrupole_coupling_size_MHz": 8.18, "highest_NQR_line_MHz": 2.23}, "O2": {"Vzz_1e21_V_per_m2": -12.7, "asymmetry": 0.84, "Vzz_axis": "at 88° to the line to its nearest atom, an H", "isotope": "17O", "quadrupole_coupling_size_MHz": 7.85, "highest_NQR_line_MHz": 2.13}, "O3": {"Vzz_1e21_V_per_m2": -12.4, "asymmetry": 0.86, "Vzz_axis": "at 87° to the line to its nearest atom, an H", "isotope": "17O", "quadrupole_coupling_size_MHz": 7.65, "highest_NQR_line_MHz": 2.07}, "O4": {"Vzz_1e21_V_per_m2": -12.7, "asymmetry": 0.85, "Vzz_axis": "at 88° to the line to its nearest atom, an H", "isotope": "17O", "quadrupole_coupling_size_MHz": 7.83, "highest_NQR_line_MHz": 2.12}, "O5": {"Vzz_1e21_V_per_m2": -12.7, "asymmetry": 0.83, "Vzz_axis": "at 88° to the line to its nearest atom, an H", "isotope": "17O", "quadrupole_coupling_size_MHz": 7.85, "highest_NQR_line_MHz": 2.13}, "O6": {"Vzz_1e21_V_per_m2": -12.9, "asymmetry": 0.83, "Vzz_axis": "at 89° to the line to its nearest atom, an H", "isotope": "17O", "quadrupole_coupling_size_MHz": 7.97, "highest_NQR_line_MHz": 2.17}}}, "structure": {"cell": {"a": 6.402, "b": 9.21, "c": 8.251, "beta": 99.17}, "sites": [["H", "4e", 0.0432, 0.0729, 0.2956], ["H", "4e", 0.2315, 0.7168, 0.5331], ["H", "4e", 0.2431, 0.2021, 0.4879], ["H", "4e", 0.2911, 0.6688, 0.8044], ["H", "4e", 0.3132, 0.5409, 0.2391], ["H", "4e", 0.355, 0.0931, 0.1235], ["Te", "2a", 0, 0, 0], ["Te", "2d", 0.5, 0, 0.5], ["O", "4e", 0.0779, 0.5556, 0.2936], ["O", "4e", 0.1603, 0.6578, 0.6095], ["O", "4e", 0.2312, 0.097, 0.4585], ["O", "4e", 0.2454, 0.1237, 0.0308], ["O", "4e", 0.3594, 0.6769, 0.9207], ["O", "4e", 0.4611, 0.5523, 0.218]], "relaxed_in": "r²SCAN+rVV10", "starting_structure": "a calculated one from the Materials Project"}, "ground_state": {"method": "r²SCAN+rVV10", "program": "dft", "energy_above_hull_meV_per_atom": 0, "magnetic_order": "none"}, "notes_on_the_results": {"notes": ["By Löwdin's projections, O1's p orbital along the axis of Vzz holds 1.92 electrons, and the two across it 1.57 each on average; O2's p orbital along the axis of Vzz holds 1.92 electrons, and the two across it 1.58 each on average; O6's p orbital along the axis of Vzz holds 1.92 electrons, and the two across it 1.57 each on average. These counts move charge from anions to cations, so they compare only between sites with like neighbours, and to about 0.03 electron. In our tests such counts followed large changes of a gradient, but not always those of about 10%.", "Where the asymmetry is near 1, Vzz's sign and axis say little.", "The remaining notes are on the crystal's structure and ground state.", "Learned potentials relaxed some other structures of this formula and put them higher, and DFT didn't calculate them, so one may still be lower."]}, "run_times": {"this_property": ["r²SCAN+rVV10 single point with electric field gradients (52 atoms, 80 k-points): 25 s on 16 vCPUs (Intel Xeon).", "r²SCAN+rVV10 single point (52 atoms, 80 k-points): 45 s on 16 vCPUs (Intel Xeon).", "Together these used 19 vCPU-minutes."]}}